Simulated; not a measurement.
{"material": "amorphous Ta₀.₇Ga₀.₃O₂.₂ on 4H-SiC", "family": "amorphous insulators on GaN and silicon carbide", "design": {"channel": "4H-SiC", "host": "Ta", "guest": "Ga", "share": 0.3, "nitrogen": 0}, "what": "one cell of amorphous Ta₀.₇Ga₀.₃O₂.₂", "formula": "Ga9Ta21O66", "method": "Quenched from the melt with the learned potential PET-MAD, which also gave the vibrations, and relaxed with its cell in r²SCAN (our DFT code). The gap with vibrations is from one snapshot, so its difference from the gap at rest is noisy. A gap is at Γ. It passes over one filled level for every 20 anions, and up to as many empty ones that are spread over fewer than ten atoms. The optical permittivity is from r²SCAN in VASP.", "check_against_measurements": {"summary": "Barriers for holes were compared with 18 photoemission values from three groups, mostly of simple oxides on GaN. A change of insulator within one group's values was 0.63 eV off, against 1.03 eV for predicting no change, but among the metal oxides alone it was hardly better than predicting no change. Barriers for electrons failed the same check (1.6 eV off, no better than no change), and oxynitrides, the interface's own dipole and the other properties are unchecked.", "properties": {"barrier for holes": {"bar": "missed, with an error in a change of 0.63 eV, where 0.5 was allowed and predicting no change gives 1.03", "least_change_taken_as_resolved": "0.65 eV"}}, "failed": {"barrier for electrons": "an error in a change of 1.63 eV, against a bar of 0.50 and 1.60 for predicting no change"}}, "known_limit": "Against 12 measured cases on GaN and SiC, ten of this method's conduction edges were within about 0.8 eV, as often high as low. MgO's was about 3 eV too low, and that of an oxide of Al and Ti 1.5 eV too high. So a change in the barrier for electrons between insulators was no better than predicting none.", "caveats": ["By our own rule, a cell is partly crystallised if its cations' strongest Bragg peak is over half a perfect crystal's. Glassy ones have 0.15 to 0.4 of it, and some lie between.", "The hybrid's gaps of these glasses can miss those of real films by about 2 eV either way. Silica's is 9.9 eV against a measured 8.9 (Afanas'ev and Stesmans, 2000), and MgO's barriers on GaN are 2.3 eV for holes and 0.1 for electrons, against a measured 1.2 and 2.8 (Supardan and colleagues, 2019)."], "quench_ps": 15.0, "partly_crystallised": false, "density_g_cm3": 5.627, "optical_permittivity_zz": 3.385, "gap_ev": {"r2scan": 4.049, "hse06": 5.165, "dielectric_dependent_pbe0": 6.374, "dielectric_dependent_pbe0_with_vibrations": 6.1}, "cations": {"Ga": {"anions_around": 4.222, "median_bond_angstrom": 1.862}, "Ta": {"anions_around": 5.524, "median_bond_angstrom": 1.946}}, "largest_force_left_ev_angstrom": 0.046, "structure_from_learned_potential": {"lattice_angstrom": [[11.708, 0.0, 0.0], [0.0, 11.708, 0.0], [0.0, 0.0, 11.708]], "sites_fractional": [["O", 0.8192, 0.6669, 0.0221], ["Ta", 0.0946, 0.1678, 0.3416], ["O", 0.8261, 0.6432, 0.7636], ["O", 0.9456, 0.4195, 0.1664], ["Ta", 0.5972, 0.5056, 0.4574], ["Ta", 0.9464, 0.0336, 0.1098], ["O", 0.2489, 0.1887, 0.3924], ["O", 0.6325, 0.142, 0.2936], ["O", 0.4478, 0.0177, 0.4188], ["O", 0.8919, 0.9852, 0.4793], ["Ta", 0.0301, 0.898, 0.3872], ["O", 0.9055, 0.4423, 0.9221], ["Ta", 0.1685, 0.5561, 0.6194], ["O", 0.983, 0.1813, 0.6166], ["O", 0.613, 0.3406, 0.1195], ["Ga", 0.1891, 0.704, 0.2276], ["Ta", 0.0098, 0.0123, 0.6089], ["O", 0.923, 0.4878, 0.4583], ["Ta", 0.355, 0.5277, 0.1207], ["O", 0.8858, 0.9274, 0.6802], ["O", 0.3891, 0.2955, 0.9805], ["Ga", 0.0492, 0.9226, 0.8788], ["O", 0.8018, 0.296, 0.5043], ["O", 0.6785, 0.8594, 0.6608], ["O", 0.1459, 0.8339, 0.2957], ["O", 0.8162, 0.7247, 0.5196], ["O", 0.5467, 0.3636, 0.5744], ["O", 0.3859, 0.1974, 0.6143], ["O", 0.7113, 0.8036, 0.1853], ["O", 0.6414, 0.6432, 0.3782], ["Ga", 0.3884, 0.1493, 0.4662], ["O", 0.0981, 0.2988, 0.9794], ["O", 0.9315, 0.8714, 0.1228], ["O", 0.2111, 0.635, 0.7568], ["O", 0.015, 0.6146, 0.6273], ["O", 0.6026, 0.2077, 0.9451], ["O", 0.4849, 0.376, 0.8021], ["O", 0.9226, 0.1968, 0.1304], ["O", 0.0477, 0.0345, 0.9925], ["Ta", 0.6712, 0.2546, 0.5807], ["Ga", 0.7343, 0.1316, 0.9433], ["Ga", 0.5996, 0.0295, 0.4027], ["O", 0.9001, 0.8609, 0.8949], ["O", 0.8333, 0.6125, 0.2722], ["O", 0.1603, 0.2279, 0.2091], ["Ta", 0.952, 0.3234, 0.0332], ["O", 0.7187, 0.2568, 0.7278], ["Ta", 0.5575, 0.3601, 0.9604], ["Ta", 0.3936, 0.3431, 0.6792], ["O", 0.261, 0.3166, 0.7845], ["O", 0.2406, 0.6686, 0.0772], ["O", 0.212, 0.6299, 0.4891], ["O", 0.3267, 0.6319, 0.2621], ["O", 0.9062, 0.8094, 0.3402], ["O", 0.6434, 0.1061, 0.537], ["Ta", 0.7604, 0.8962, 0.7916], ["Ga", 0.3155, 0.5501, 0.3989], ["O", 0.0851, 0.9967, 0.7474], ["O", 0.7298, 0.0451, 0.8146], ["O", 0.1656, 0.8234, 0.908], ["Ga", 0.8836, 0.596, 0.902], ["O", 0.099, 0.0499, 0.4617], ["O", 0.0642, 0.8617, 0.5381], ["O", 0.2494, 0.4041, 0.1229], ["O", 0.0758, 0.6012, 0.271], ["O", 0.7074, 0.5266, 0.5733], ["Ga", 0.7833, 0.8869, 0.5444], ["O", 0.2391, 0.4197, 0.3651], ["O", 0.4253, 0.4362, 0.2366], ["O", 0.6354, 0.3918, 0.3537], ["O", 0.2701, 0.5119, 0.9386], ["O", 0.4508, 0.556, 0.4707], ["O", 0.6837, 0.4315, 0.895], ["Ta", 0.9496, 0.5155, 0.2988], ["O", 0.0974, 0.4071, 0.595], ["Ta", 0.9588, 0.3311, 0.56], ["O", 0.4806, 0.512, 0.0281], ["Ta", 0.8537, 0.5961, 0.6129], ["O", 0.8826, 0.4207, 0.6832], ["O", 0.4177, 0.2175, 0.1874], ["O", 0.8484, 0.2428, 0.9251], ["O", 0.0144, 0.0361, 0.2668], ["Ta", 0.75, 0.7529, 0.3321], ["Ta", 0.3023, 0.3069, 0.268], ["Ta", 0.2524, 0.352, 0.9388], ["Ta", 0.1817, 0.6666, 0.9141], ["O", 0.7932, 0.0229, 0.0473], ["Ga", 0.8006, 0.3621, 0.8156], ["O", 0.3134, 0.4672, 0.6218], ["O", 0.0075, 0.2852, 0.3996], ["O", 0.4383, 0.2804, 0.3857], ["O", 0.6865, 0.8913, 0.4074], ["Ta", 0.5551, 0.2757, 0.2549], ["O", 0.6836, 0.8384, 0.9255], ["Ta", 0.7957, 0.8194, 0.0429], ["O", 0.036, 0.6258, 0.9282]]}, "structure_after_r2scan": {"lattice_angstrom": [[11.914, 0.33, 0.098], [0.33, 11.644, 0.056], [0.098, 0.056, 11.673]], "sites_fractional": [["O", 0.8387, 0.6697, 0.0296], ["Ta", 0.0944, 0.1662, 0.3432], ["O", 0.8215, 0.6532, 0.7643], ["O", 0.9473, 0.4195, 0.1611], ["Ta", 0.597, 0.5135, 0.4619], ["Ta", 0.9522, 0.0327, 0.1073], ["O", 0.2425, 0.1904, 0.4024], ["O", 0.6301, 0.1515, 0.3002], ["O", 0.4511, 0.0198, 0.4286], ["O", 0.8954, 0.0017, 0.468], ["Ta", 0.0236, 0.898, 0.3838], ["O", 0.8958, 0.4434, 0.9199], ["Ta", 0.1614, 0.5522, 0.6158], ["O", 0.9919, 0.1837, 0.6058], ["O", 0.6051, 0.3418, 0.1197], ["Ga", 0.1767, 0.6962, 0.2273], ["Ta", 0.0136, 0.0119, 0.6059], ["O", 0.9188, 0.4886, 0.4663], ["Ta", 0.3451, 0.5229, 0.1194], ["O", 0.8795, 0.9675, 0.6786], ["O", 0.3923, 0.2905, 0.9824], ["Ga", 0.052, 0.9217, 0.8734], ["O", 0.8019, 0.2975, 0.5056], ["O", 0.6999, 0.864, 0.6564], ["O", 0.1407, 0.83, 0.2932], ["O", 0.8146, 0.7113, 0.5086], ["O", 0.5514, 0.3582, 0.5767], ["O", 0.3948, 0.1923, 0.6223], ["O", 0.7237, 0.807, 0.1934], ["O", 0.6409, 0.6483, 0.3819], ["Ga", 0.3826, 0.152, 0.4726], ["O", 0.0986, 0.2995, 0.9781], ["O", 0.9429, 0.8696, 0.1198], ["O", 0.2111, 0.6243, 0.7509], ["O", 0.0089, 0.6101, 0.6309], ["O", 0.6077, 0.2106, 0.9465], ["O", 0.4811, 0.3794, 0.8023], ["O", 0.9229, 0.1973, 0.1262], ["O", 0.0496, 0.0338, 0.9861], ["Ta", 0.6783, 0.2496, 0.5807], ["Ga", 0.7404, 0.1322, 0.9431], ["Ga", 0.5955, 0.0343, 0.3978], ["O", 0.9092, 0.8625, 0.8849], ["O", 0.8363, 0.6073, 0.2805], ["O", 0.166, 0.2172, 0.2114], ["Ta", 0.9518, 0.3239, 0.0294], ["O", 0.7247, 0.2554, 0.7259], ["Ta", 0.5532, 0.3628, 0.9573], ["Ta", 0.3965, 0.3412, 0.6787], ["O", 0.2671, 0.3163, 0.7866], ["O", 0.2251, 0.6578, 0.0766], ["O", 0.2057, 0.6282, 0.4873], ["O", 0.3168, 0.6259, 0.2601], ["O", 0.9073, 0.8097, 0.3397], ["O", 0.6666, 0.0917, 0.5373], ["Ta", 0.7685, 0.8936, 0.7943], ["Ga", 0.3163, 0.5454, 0.4008], ["O", 0.0924, 0.99, 0.7399], ["O", 0.72, 0.0407, 0.821], ["O", 0.1643, 0.8149, 0.9048], ["Ga", 0.8849, 0.6001, 0.8984], ["O", 0.1047, 0.0417, 0.4566], ["O", 0.0538, 0.8575, 0.5366], ["O", 0.2477, 0.3974, 0.1259], ["O", 0.0701, 0.5934, 0.2735], ["O", 0.7023, 0.5301, 0.5805], ["Ga", 0.7684, 0.9538, 0.5456], ["O", 0.2368, 0.4219, 0.365], ["O", 0.4193, 0.4306, 0.238], ["O", 0.6272, 0.3981, 0.3558], ["O", 0.2714, 0.5044, 0.9402], ["O", 0.4487, 0.5609, 0.4707], ["O", 0.6753, 0.4318, 0.8908], ["Ta", 0.9525, 0.5049, 0.3016], ["O", 0.0962, 0.4016, 0.5946], ["Ta", 0.9609, 0.3364, 0.5578], ["O", 0.4723, 0.5119, 0.0284], ["Ta", 0.8483, 0.5944, 0.613], ["O", 0.8803, 0.4191, 0.6842], ["O", 0.4189, 0.215, 0.1948], ["O", 0.8501, 0.2413, 0.922], ["O", 0.0174, 0.0389, 0.2638], ["Ta", 0.756, 0.7527, 0.349], ["Ta", 0.2981, 0.3017, 0.2721], ["Ta", 0.254, 0.3447, 0.9425], ["Ta", 0.1781, 0.657, 0.9085], ["O", 0.8002, 0.0229, 0.0495], ["Ga", 0.7977, 0.3622, 0.8163], ["O", 0.3089, 0.4563, 0.6091], ["O", 0.0068, 0.2975, 0.3884], ["O", 0.4292, 0.282, 0.3931], ["O", 0.6903, 0.9001, 0.4099], ["Ta", 0.5475, 0.2871, 0.2573], ["O", 0.698, 0.8366, 0.9316], ["Ta", 0.8035, 0.8222, 0.0539], ["O", 0.0369, 0.6153, 0.9132]]}, "run_times": ["r²SCAN and HSE06 on the channel's crystal in our DFT code (8 atoms): 8 s on 16 vCPUs (Intel Xeon).", "melt, quench and vibrations of the glass with PET-MAD, 6 runs (96 atoms): 1,334 to 1,470 s each on 4 vCPUs (AMD EPYC).", "r²SCAN relaxation of the glass in our DFT code, 6 runs (96 atoms): 262 to 1,346 s each on 16 vCPUs (Intel Xeon).", "levels of the glass in our DFT code, once with HSE06 and twice with dielectric-dependent PBE0, 6 runs (96 atoms): 199 to 404 s each on 16 vCPUs (AMD EPYC).", "melt and quench of the insulator on the channel with PET-MAD, 10 runs (276 atoms): 1,074 to 2,753 s each on 16 vCPUs (AMD EPYC).", "r²SCAN relaxation of the stack in our DFT code, 10 runs (372 atoms): 170 to 690 s each on 16 vCPUs (AMD EPYC, Intel Xeon)."]}